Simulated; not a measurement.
{"material": "amorphous Si₃N₄", "defect": "H in place of N", "method": "These results are calculated by density functional theory, in the hybrid HSE06 unless a key names another functional. The film is modelled by 6 periodic cells, with no surface, which were chosen from 32 for a low energy, a wide gap and few dangling bonds. First learned NEP potentials quenched them from the melt at about 20 K/ps and a chosen density, with springs against gas molecules, and the learned PET-MAD-S 1.6 annealed those. r²SCAN then aged each by keeping whichever of over 100 local disturbances lowered it, and r²SCAN+rVV10 relaxed it to zero stress. Plain r²SCAN then relaxed its atoms once more. Each site is a random N atom of a cell. The film only relaxes about the defect, and isn't melted or annealed with it, so an impurity that was there during growth may be bonded otherwise. Our plane-wave PAW DFT code relaxed each charge at fixed volume and spin, first in r²SCAN (500 eV) from distorted starts and from the neighbouring charges' structures, and then in HSE06 (450 eV) from the best of those, at Γ. Spin–orbit coupling and zero-point motion are left out. Charged cells have Kumagai and Oba's correction, and vertical levels that of Gake et al., both in our own code, with the film's dielectric constants from perturbation theory in r²SCAN, at Γ in one to three of its cells.", "known_error": "In our tests, mostly on vacancies, H and main-group guests in oxides and nitrides, a site's thermodynamic level in HSE06 moved by 0.05 eV in VASP at the same structures (root mean square), by 0.2 in a cell four times as large, and by 0.2 with 60% more starts, which moved a mean of six sites by 0.1. Most hardly moved, and a few by 1 eV or more. Those starts moved HSE06's vertical levels by 0.4 eV, and formation energies in both HSE06 and r²SCAN by 0.2, apart from two sites in Si₃N₄. Where we compared them, HSE06's gaps of such cells lay from about 1.5 eV under measured ones (SiO₂ and AlN) to about 1 over (Nb₂O₅), so whether a level near an edge is in a real film's gap isn't settled.", "check_against_measurements": "We found no measured level of an identified defect in an amorphous nitride. In HSE06, eleven vertical levels in amorphous oxides were 0.9 eV from measured absorption, photoemission and detrapping energies (root mean square), which misses our bar of 0.6, though an absorption also has the attraction that these leave out. The error in a change was 1.2 eV, against 2.1 for predicting none. HSE06's thermodynamic levels in two silicate glasses failed against redox potentials in melts: under 80% of pairs were in order, and changes were worse than predicting none. A melt compensates each charge and these cells don't, and the errors follow the defect's charge, by about 1 eV for each unit.", "warnings": ["Some of these results are doubtful; see the notes after them."], "definitions": "A level is the Fermi level at which two relaxed charges are equal in energy, whatever barrier lies between them. A vertical level keeps the atoms of its first charge, and has no attraction between electron and hole. Each method's edges are its own highest filled and lowest empty levels of the same cell with nothing added. They can be tail states, and they and the film's own traps can lie on the miscoordinated atoms that a fast quench leaves. U is the level at which a charge gains an electron less that at which it loses one. It is given only at sites where every carrier is on or beside the defect, so its mean needn't be the difference of the mean levels. A carrier counts as spread if under about half of it lies in a sphere of 15 atoms' volume. So small a cell can't hold a shallow, hydrogen-like state. A state with no unpaired electron is spin-restricted. Each method has its own state of each charge, which is the lowest that it found, except that one with a spread carrier has to be 0.7 eV lower to count, and one with a carrier trapped elsewhere 0.5 eV. Charges that weren't tried can be lower, as the film itself can trap further carriers. A bond is any contact within 0.45 Å of the covalent radii's sum that no third atom bridges at over 80°. Formation energies have the Fermi level at the method's own valence edge, and exchange atoms with H₂ molecules and N₂ molecules. They leave out what the glass itself gained, where undoing the defect shows a gain.", "charges_tried": ["+2", "+1", "0", "−1"], "sites": 6, "levels": [{"charges": "+2/+1", "above_valence_edge_in_hse06_ev": {"mean": 1.96, "standard_deviation": 0.45, "sites": 6}, "below_conduction_edge_in_hse06_ev": {"mean": 2.25, "standard_deviation": 0.57, "sites": 6}, "above_valence_edge_by_site_in_hse06_ev": [2.41, 1.37, 1.57, 2.29, 1.73, 2.38], "above_valence_edge_where_all_carriers_are_on_or_beside_the_defect_in_hse06_ev": {"mean": 1.89, "standard_deviation": 0.47, "sites": 5}, "above_valence_edge_in_r2scan_ev": {"mean": 1.24, "standard_deviation": 0.46, "sites": 6}, "notes_on_hse06": ["At 4 of the 6 sites the spin changes on the atoms beside the H, and hardly on the H itself.", "At 1 of the 6 sites a carrier lies mainly on the film's atoms beyond the defect's first neighbours at charge +1, in a trap that the film has anyway or that the defect made."]}, {"charges": "+1/0", "above_valence_edge_in_hse06_ev": {"mean": 0.91, "standard_deviation": 0.51, "sites": 6}, "below_conduction_edge_in_hse06_ev": {"mean": 3.3, "standard_deviation": 0.55, "sites": 6}, "above_valence_edge_by_site_in_hse06_ev": [1.21, 0.81, -0.01, 1.48, 0.94, 1.02], "above_valence_edge_where_all_carriers_are_on_or_beside_the_defect_in_hse06_ev": {"mean": 0.79, "standard_deviation": 0.47, "sites": 5}, "above_valence_edge_in_r2scan_ev": {"mean": 0.37, "standard_deviation": 0.48, "sites": 6}, "notes_on_hse06": ["At 4 of the 6 sites the spin changes on the atoms beside the H, and hardly on the H itself.", "At 1 of the 6 sites it lies below the valence edge, so charge +1 is at best metastable.", "At 1 of the 6 sites a carrier lies mainly on the film's atoms beyond the defect's first neighbours at charge +1, in a trap that the film has anyway or that the defect made."]}, {"charges": "0/−1", "above_valence_edge_in_hse06_ev": {"mean": 3.24, "standard_deviation": 0.35, "sites": 6}, "below_conduction_edge_in_hse06_ev": {"mean": 0.97, "standard_deviation": 0.4, "sites": 6}, "above_valence_edge_by_site_in_hse06_ev": [3.11, 3.73, 2.96, 3.05, 2.94, 3.64], "above_valence_edge_where_all_carriers_are_on_or_beside_the_defect_in_hse06_ev": {"mean": 3.69, "standard_deviation": 0.06, "sites": 2}, "above_valence_edge_in_r2scan_ev": {"mean": 2.54, "standard_deviation": 0.36, "sites": 6}, "notes_on_hse06": ["At 4 of the 6 sites a carrier lies mainly on the film's atoms beyond the defect's first neighbours at charge −1, in a trap that the film has anyway or that the defect made.", "At 2 of the 6 sites the spin changes on the atoms beside the H, and hardly on the H itself."]}, {"charges": "+2/0", "above_valence_edge_in_hse06_ev": {"mean": 1.43, "standard_deviation": 0.44, "sites": 6}, "below_conduction_edge_in_hse06_ev": {"mean": 2.78, "standard_deviation": 0.53, "sites": 6}, "above_valence_edge_by_site_in_hse06_ev": [1.81, 1.09, 0.78, 1.89, 1.33, 1.7], "above_valence_edge_in_r2scan_ev": {"mean": 0.81, "standard_deviation": 0.44, "sites": 6}}], "vertical_levels": [{"from_charge": "+2", "to_charge": "+1", "above_valence_edge_in_hse06_ev": {"mean": 3.03, "standard_deviation": 0.5, "sites": 3}, "below_conduction_edge_in_hse06_ev": {"mean": 1.33, "standard_deviation": 0.54, "sites": 3}, "above_valence_edge_by_site_in_hse06_ev": [3.55, 2.54, 3.02, null, null, null], "notes_on_hse06": ["At 3 of the 6 sites there is no value, as a carrier lay away from the defect, the orbital nearest the gap wasn't the defect's, the changed state wasn't found on it, or a calculation failed. The mean leaves such sites out."]}, {"from_charge": "+1", "to_charge": "+2", "above_valence_edge_in_hse06_ev": {"mean": 0.22, "standard_deviation": 0.67, "sites": 4}, "below_conduction_edge_in_hse06_ev": {"mean": 4.02, "standard_deviation": 0.64, "sites": 4}, "above_valence_edge_by_site_in_hse06_ev": [1.2, -0.26, null, null, -0.14, 0.06], "notes_on_hse06": ["At 2 of the 6 sites it lies within the valence band.", "At 2 of the 6 sites there is no value, as a carrier lay away from the defect, the orbital nearest the gap wasn't the defect's, the changed state wasn't found on it, or a calculation failed. The mean leaves such sites out."]}, {"from_charge": "+1", "to_charge": "0", "above_valence_edge_in_hse06_ev": {"mean": 2.94, "standard_deviation": 0.82, "sites": 4}, "below_conduction_edge_in_hse06_ev": {"mean": 1.29, "standard_deviation": 0.77, "sites": 4}, "above_valence_edge_by_site_in_hse06_ev": [4.1, 2.27, null, null, 2.91, 2.48], "notes_on_hse06": ["At 2 of the 6 sites there is no value, as a carrier lay away from the defect, the orbital nearest the gap wasn't the defect's, the changed state wasn't found on it, or a calculation failed. The mean leaves such sites out."]}, {"from_charge": "0", "to_charge": "+1", "above_valence_edge_in_hse06_ev": {"mean": -0.25, "sites": 1}, "below_conduction_edge_in_hse06_ev": {"mean": 4.39, "sites": 1}, "above_valence_edge_by_site_in_hse06_ev": [null, null, null, -0.25, null, null], "notes_on_hse06": ["At 5 of the 6 sites there is no value, as a carrier lay away from the defect, the orbital nearest the gap wasn't the defect's, the changed state wasn't found on it, or a calculation failed. The mean leaves such sites out.", "At 1 of the 6 sites it lies within the valence band."]}, {"from_charge": "0", "to_charge": "−1", "above_valence_edge_in_hse06_ev": {"mean": 4.6, "sites": 1}, "below_conduction_edge_in_hse06_ev": {"mean": -0.12, "sites": 1}, "above_valence_edge_by_site_in_hse06_ev": [null, 4.6, null, null, null, null], "notes_on_hse06": ["At 5 of the 6 sites there is no value, as a carrier lay away from the defect, the orbital nearest the gap wasn't the defect's, the changed state wasn't found on it, or a calculation failed. The mean leaves such sites out.", "At 1 of the 6 sites it lies within the conduction band."]}, {"from_charge": "−1", "to_charge": "0", "above_valence_edge_in_hse06_ev": {"mean": 2.57, "standard_deviation": 0.3, "sites": 2}, "below_conduction_edge_in_hse06_ev": {"mean": 1.63, "standard_deviation": 0.1, "sites": 2}, "above_valence_edge_by_site_in_hse06_ev": [null, 2.78, null, null, null, 2.35], "notes_on_hse06": ["At 4 of the 6 sites there is no value, as a carrier lay away from the defect, the orbital nearest the gap wasn't the defect's, the changed state wasn't found on it, or a calculation failed. The mean leaves such sites out."]}], "u_by_charge_in_hse06_ev": {"+1": {"mean": -1.1, "standard_deviation": 0.41, "sites": 5}, "0": {"mean": 2.77, "standard_deviation": 0.21, "sites": 2}}, "states_in_hse06": [{"charge": "+2", "sites_where_it_is_the_lowest_of_the_charges_tried_somewhere_in_the_gap": 6, "sites_by_unpaired_electrons": {"0": 6}, "bonds_of_the_added_H": {"Si": {"mean_number": 1.5, "mean_length_angstrom": 1.6}}, "formation_energy_in_hse06_ev": {"mean": 0.59, "standard_deviation": 1.43, "sites": 6}, "formation_energy_in_r2scan_ev": {"mean": 2.04, "standard_deviation": 1.41, "sites": 6}}, {"charge": "+1", "sites_by_where_its_carriers_lie": {"on or beside the defect": 5, "some trapped elsewhere in the film": 1}, "sites_where_it_is_the_lowest_of_the_charges_tried_somewhere_in_the_gap": 0, "sites_by_unpaired_electrons": {"1": 6}, "sites_by_element_with_most_spin": {"Si": 6}, "the_guests_spin_and_bonds_are_of": "the 5 of these sites with no carrier elsewhere", "spin_on_the_added_H_where_the_state_has_unpaired_electrons": {"mean": 0.11, "standard_deviation": 0.06, "sites": 5}, "bonds_of_the_added_H": {"Si": {"mean_number": 1.2, "mean_length_angstrom": 1.55}}, "formation_energy_in_hse06_ev": {"mean": 2.55, "standard_deviation": 1.05, "sites": 6}, "formation_energy_in_r2scan_ev": {"mean": 3.28, "standard_deviation": 1.02, "sites": 6}}, {"charge": "0", "sites_by_where_its_carriers_lie": {"on or beside the defect": 6}, "sites_where_it_is_the_lowest_of_the_charges_tried_somewhere_in_the_gap": 6, "sites_by_unpaired_electrons": {"0": 6}, "bonds_of_the_added_H": {"Si": {"mean_number": 1.0, "mean_length_angstrom": 1.47}}, "formation_energy_in_hse06_ev": {"mean": 3.45, "standard_deviation": 0.73, "sites": 6}, "formation_energy_in_r2scan_ev": {"mean": 3.65, "standard_deviation": 0.69, "sites": 6}}, {"charge": "−1", "sites_by_where_its_carriers_lie": {"some trapped elsewhere in the film": 4, "on or beside the defect": 2}, "sites_where_it_is_the_lowest_of_the_charges_tried_somewhere_in_the_gap": 6, "sites_by_unpaired_electrons": {"1": 6}, "sites_by_element_with_most_spin": {"Si": 6}, "the_guests_spin_and_bonds_are_of": "the 2 of these sites with no carrier elsewhere", "spin_on_the_added_H_where_the_state_has_unpaired_electrons": {"mean": 0.11, "standard_deviation": 0.02, "sites": 2}, "bonds_of_the_added_H": {"Si": {"mean_number": 1.5, "mean_length_angstrom": 1.59}}, "formation_energy_in_hse06_ev": {"mean": 6.69, "standard_deviation": 0.77, "sites": 6}, "formation_energy_in_r2scan_ev": {"mean": 6.19, "standard_deviation": 0.73, "sites": 6}}], "film": {"cells": 6, "atoms_in_a_cell": {"N": 64, "Si": 48}, "atoms_of_all_its_cells_by_number_of_bonds_in_r2scan": {"N": {"2": 9, "3": 355, "4": 20}, "Si": {"4": 277, "5": 11}}, "density_in_r2scan_rvv10_g_per_cm3": 3.07, "static_dielectric_constant_in_r2scan": 8.51, "electronic_dielectric_constant_in_r2scan": 4.21, "gap_in_hse06_ev": 4.21, "gap_in_r2scan_ev": 3.29, "cells_found_to_trap_one_hole_stably_with_nothing_added_in_hse06": "6 of 6", "level_of_that_hole_above_valence_edge_in_hse06_ev": {"mean": 0.37, "standard_deviation": 0.08, "sites": 6}, "cells_found_to_trap_one_electron_stably_with_nothing_added_in_hse06": "6 of 6", "level_of_that_electron_above_valence_edge_in_hse06_ev": {"mean": 3.05, "standard_deviation": 0.23, "sites": 6}}, "notes_on_the_results": {"warnings": ["In Si₃N₄, in both HSE06 and r²SCAN, a longer search lowered a few sites of defects in place of N by 2 eV or more, as the network rebonded about them, so these formation energies are the least settled."]}, "run_times": ["a batch of r²SCAN relaxations in our DFT code, 126 runs (112 atoms): 10 to 619 s each on 16 vCPUs (AMD EPYC).", "a batch of HSE06 relaxations in our DFT code, 38 runs (2 to 112 atoms): 13 to 371 s each on 16 vCPUs (AMD EPYC).", "a batch of HSE06 single points in our DFT code, 6 runs (112 atoms): 44 to 176 s each on 16 vCPUs (AMD EPYC)."]}